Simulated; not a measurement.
{"formula": "BaZn2GaAl", "space_group": "I4mm", "property": "relaxed structure and formation energy", "method": {"name": "r²SCAN", "program": "dft", "known_error": "On alloys and other crystals with few anions or none in our tests, it missed measured formation enthalpies by 0.05 eV per atom and volumes by 1.5% on average. Its competing phases and elements may have used any of our builds. Put on one zero, their energies agreed within 0.13 meV per atom in nine of ten, but about one magnetic run in fifty ended in another state."}, "notes": ["A learned potential took the relaxation's first steps, and DFT finished it. No distortion of lower symmetry was looked for, except any that an order of spins or orbitals brings, so the crystal may be unstable against one.", "The hull is built from a list of measured and predicted phases of these elements, in the same method. Most of those were relaxed by a learned potential and then loosely by DFT, which in a few left the potential's cell as it was.", "The states at the Fermi level are averaged over about 0.1 eV.", "The formation energy is relative to bcc Ba, hcp Zn, α-Ga and fcc Al.", "Our list of phases has no other structure of this formula, so none was compared."], "values": {"formation_energy_eV_per_atom": -0.312, "energy_above_hull_meV_per_atom": 53, "cohesive_energy_eV_per_atom": 2.59, "band_gap_eV": 0.0, "states_at_fermi_level_per_eV_per_atom": 0.43, "unenhanced_sommerfeld_coefficient_mJ_per_K2_per_mol_of_atoms": 1.01, "density_g_per_cm3": 5.43, "volume_Å3_per_atom": 22.31, "magnetic_order": "none", "dimensions_of_bonding": 3, "is_polar": true, "nearest_neighbours_Å": {"Zn–Al": 2.64, "Zn–Ga": 2.65, "Ba–Ga": 3.47}, "neighbours": {"Ba": "4 Ga at 3.47 Å, 4 Al at 3.49 Å and 8 Zn (4 at 3.52 and 4 at 3.55 Å)", "Zn": "2 Al at 2.64 Å, 2 Ga at 2.65 Å, 4 Zn at 3.21 Å and 4 Ba (2 at 3.52 and 2 at 3.55 Å)", "Ga": "4 Zn at 2.65 Å, 1 Al at 2.70 Å and 4 Ba at 3.47 Å", "Al": "4 Zn at 2.64 Å, 1 Ga at 2.70 Å and 4 Ba at 3.49 Å"}, "lowest_mixture_of_other_formulas": [{"formula": "BaZnGaAl2", "space_group": "I4mm", "share_of_atoms": 0.439, "formation_energy_eV_per_atom": -0.378, "structure_is_from": "OQMD"}, {"formula": "Ba2Zn9Al", "space_group": "C2", "share_of_atoms": 0.295, "formation_energy_eV_per_atom": -0.272, "structure_is_from": "our own calculations"}, {"formula": "BaGa2", "space_group": "P6/mmm", "share_of_atoms": 0.168, "formation_energy_eV_per_atom": -0.577, "structure_is_from": "the Materials Project"}, {"formula": "BaZn13", "space_group": "Fm-3c", "share_of_atoms": 0.098, "formation_energy_eV_per_atom": -0.216, "structure_is_from": "the Materials Project"}], "energy_above_that_mixture_meV_per_atom": 53}, "structure": {"cell": {"a": 4.535, "c": 10.85}, "sites": [["Ba", "2a", 0, 0, 0], ["Zn", "4b", 0, 0.5, 0.2477], ["Ga", "2a", 0, 0, 0.6219], ["Al", "2a", 0, 0, 0.373]], "relaxed_in": "r²SCAN", "before_relaxation": {"source": "a calculated one from the Open Quantum Materials Database", "space_group": "I4mm", "cell": {"a": 4.566, "c": 10.946}, "sites": [["Ba", "2a", 0, 0, 0], ["Zn", "4b", 0, 0.5, 0.2487], ["Ga", "2a", 0, 0, 0.6216], ["Al", "2a", 0, 0, 0.3736]]}}, "notes_on_the_results": {"notes": ["No lower state came from starting with parallel spins."]}, "run_times": {"relaxation_and_ground_state": ["The learned potential PET-MAD, first guess at the structure, which DFT may not use (5 atoms): 15 s on 4 vCPUs (AMD EPYC).", "r²SCAN single point, 5 runs (5 atoms): from 7 s (288 k-points, light settings) to 11 s (288 k-points, spin-polarised, light settings) on 4 vCPUs (AMD EPYC), summing to 47 s.", "r²SCAN relaxation (5 atoms, 400 k-points, 6 steps): 18 s on 4 vCPUs (AMD EPYC).", "r²SCAN single point with band energies (5 atoms, 400 k-points, bands at 184 k-points): 17 s on 4 vCPUs (AMD EPYC).", "Together these used 6.5 vCPU-minutes."]}}